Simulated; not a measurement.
{"film": "amorphous In₂O₃", "defect": "one added H", "method": "Plane-wave PAW DFT in VASP 6.6.1, with the potentials In_d, Ga_d_GW, Zn, O and H, at 450 eV, in a periodic amorphous cell of about 72 metal atoms, made self-consistent at the one k-point (¼, ¼, ¼). Each run begins with a rough one in PBEsol, which in a charged cell gives a BRMIX warning, as it starts from neutral atoms. Every run is a single point at a structure that r²SCAN relaxed in our DFT code, in a cell that a learned potential had quenched. A defect's structure is a minimum from a search about one site. It needn't be the lowest there, nor its charge the stable one. The cell has one defect for about 100 O, and a uniform background cancels any charge. Its O are matched to the perfect film's by the least movement, which also names any vacant site, and a distance from the defect is from the nearest of that site and its H. r²SCAN and LAK are meta-GGAs, and HSE06 is a screened hybrid. A quadrupole coupling, as NMR sees it, is C_Q = eQV_zz/h, where V_zz is the largest principal value in size of the electric field gradient at the nucleus, with the atoms at rest and no spin. η is that tensor's asymmetry, from 0 to 1, and near 1 the sign of C_Q means little. Q is 2.85783 for ²H, −25.58 for ¹⁷O, 772 for ¹¹⁵In, 107 for ⁷¹Ga and 122 for ⁶⁷Zn, in mb (Pyykkö, Mol. Phys. 116, 1328, 2018), the last good to 8%. The cores are frozen, so their polarisation is left out. The atoms described are any H, any hydroxyl's O, the nearest metal to any H on metal and, where electrons are trapped, the nearby metal or pair of metals whose spheres gain most s electrons in r²SCAN. Beside an H, those must also match the metals that hold the electrons in our DFT code. If that leaves no O or no metal, the most changed one is added, which is that within 4 Å whose 1s level the defect moves most, up or down. In, Ga and Zn count as bonded to O within 2.65, 2.35 and 2.5 Å, and to H within 2.45, 2.2 and 2.25, and H to O within 1.3.", "film's_making": "The film is modelled by 7 cubic, periodic and stoichiometric cells of 180 atoms, with no surface and no hydrogen of their own. A learned potential cooled each from a melt, at 30 K/ps from 1,900 to 700 K, at no pressure. Most compositions were cooled more slowly, but those like this one then tend to crystallise. 5 more of this film's cells were dropped for beginning to crystallise. r²SCAN relaxed the cells to zero pressure, though a cube keeps a shear stress of about 1 GPa, and aged them: it put a vacancy (neutral, and +2) or a proton at each O, or a hydride beside each metal atom, relaxed, undid that and relaxed again, and kept any form that was over 0.04 eV lower with no O–O or metal–metal bond. A wider search can still find lower ones. A sputtered or ALD film isn't made so, and its structure may differ.", "known_errors": "Against PySCF's r²SCAN with all electrons in 11 small molecules, the gradients at In, Ga and Zn were on average 10 to 12% too small with the usual potentials, and 2 to 4% with semicore ones, which free the next s and p shells. With either they were about 4% too small at O, and 3% too large at H. In four cells of amorphous InGaZnO₄, semicore potentials raised In's by 10%, Ga's by 9% and Zn's by 4%. No value here is corrected for that. In five defects' cells with the usual potentials, a cutoff of 600 eV or four k-points moved an element's in r²SCAN by under 1% on average. No larger cell was tried, and no second code has repeated a film.", "lab_check": "Against seven measured couplings of Zn, Ga and O in crystalline oxides and hydroxides, r²SCAN's median miss was 20%, which misses our bar of 15%, LAK's 20% and HSE06's 18%. r²SCAN's were 20 to 26% too small at three Ga, 43% at the one Zn, and up to 17% too large at three O. With semicore potentials, which we tried afterwards, its median miss was 18%. We found none at In or H, or in a film.", "series": "Quadrupole couplings: added H atoms in amorphous In₂O₃", "cell": {"name": "cell 6, site 127, from a search of the whole cell", "atoms_with_no_defect": "In72 O108", "side_Å": 13.45, "film's_density_g/cm³": 6.77}, "charge": "−1", "hydrogen_is": "a hydroxyl", "atoms_within_4_Å_of_the_defect_or_described_below,_by_their_numbers_in_this_cell,_xyz_in_Å": "H 180: 0.00 0.00 0.00; O 84: 0.14 0.90 -0.34; O 163: -1.40 -1.50 -0.78; In 24: 0.37 1.17 -2.39; In 70: 2.13 1.83 0.38; O 127: 0.58 -0.40 2.76; In 28: -2.60 0.05 -1.31; O 117: 2.93 -0.02 0.74; In 40: 0.10 -2.64 -1.77; O 136: 0.49 -0.80 -3.12; O 83: 0.83 2.59 1.80; O 76: 2.05 -2.41 -0.83; O 155: 2.08 2.18 -1.77; In 50: -2.07 -2.97 0.68; O 179: -2.78 -1.41 2.03; In 47: -1.21 -1.15 3.45; In 36: 3.65 -1.01 -0.94; In 8: 0.69 1.50 3.55; In 34: 2.74 -0.75 2.71; In 52: -2.86 2.74 -0.73", "about_this_form": ["Unlike most, this form came from a search of the whole cell, and its H lies within 3.5 Å of the site.", "Its H is bonded as at charge +1, and metals nearby trap the two further electrons. Except in Ga-rich films with no In, such forms nearly always lie over their site's form at +1 in HSE06, even with the Fermi level at the conduction edge."], "nuclei": [{"nucleus": "²H of atom 180", "is": "a hydroxyl's H", "neighbours_(and_how_many_O_each_metal_has)": "nearest O at 0.968 and 2.20 Å; its O has In at 2.08 Å (4 O), In at 2.31 Å (5 O)", "C_Q_MHz": {"r²SCAN": 0.291, "LAK": 0.292, "HSE06": 0.293}, "η": {"r²SCAN": 0.02, "LAK": 0.02, "HSE06": 0.02}}, {"nucleus": "¹⁷O of atom 84", "is": "a hydroxyl's O", "neighbours_(and_how_many_O_each_metal_has)": "In at 2.08 Å (4 O), In at 2.31 Å (5 O); H at 0.968 Å", "from_the_defect_Å": 0.97, "in_the_perfect_film": "In at 2.06 Å (4 O), In at 2.07 Å (5 O), In at 2.12 Å (5 O)", "moved_from_there_Å": 1.69, "in_the_perfect_film_in_r²SCAN": {"C_Q_MHz": 4.97, "η": 0.65}, "C_Q_MHz": {"r²SCAN": -6.29, "LAK": -6.51, "HSE06": -6.35}, "η": {"r²SCAN": 0.58, "LAK": 0.51, "HSE06": 0.62}}, {"nucleus": "¹¹⁵In of atom 28", "is": "a metal with a share of the trapped electrons", "neighbours": "O at 2.03, 2.18 and 2.26 Å; nearest metal In at 2.77 Å", "from_the_defect_Å": 2.91, "in_the_perfect_film": "O at 2.03, 2.12, 2.14, 2.16 and 2.42 Å; nearest metal In at 3.20 Å", "moved_from_there_Å": 0.63, "s_electrons_gained_in_r²SCAN": 0.17, "in_the_perfect_film_in_r²SCAN": {"C_Q_MHz": 135, "η": 0.38}, "C_Q_MHz": {"r²SCAN": -398, "LAK": -409, "HSE06": -423}, "η": {"r²SCAN": 0.7, "LAK": 0.65, "HSE06": 0.68}}, {"nucleus": "¹¹⁵In of atom 52", "is": "a metal with a share of the trapped electrons", "neighbours": "O at 2.12, 2.13, 2.19 and 2.38 Å; nearest metal In at 2.77 Å", "from_the_defect_Å": 4.03, "in_the_perfect_film": "O at 2.05, 2.07, 2.11, 2.14 and 2.16 Å; nearest metal In at 3.25 Å", "moved_from_there_Å": 0.36, "s_electrons_gained_in_r²SCAN": 0.1, "in_the_perfect_film_in_r²SCAN": {"C_Q_MHz": -127, "η": 0.75}, "C_Q_MHz": {"r²SCAN": -303, "LAK": -318, "HSE06": -322}, "η": {"r²SCAN": 0.2, "LAK": 0.18, "HSE06": 0.2}}], "other_atoms_within_4_Å": {"columns": "the atom (and its neighbours), its distance from the defect in Å, C_Q in MHz in the perfect film in r²SCAN, the same here in r²SCAN, LAK and HSE06, and η here in r²SCAN", "rows": ["O 163 (In3) 2.20 5.60 4.64 4.23 4.95 0.67", "In 24 (4 O) 2.69 237 164 164 176 0.87", "In 70 (5 O, was 4 O) 2.84 176 101 99 104 0.86", "O 127 (In3) 2.85 5.07 4.66 4.20 4.94 0.45", "O 117 (In3) 3.02 6.08 6.28 5.75 6.58 0.20", "In 40 (6 O) 3.18 -217 173 171 184 0.77", "O 136 (In4) 3.26 -3.90 -3.89 -3.71 -4.08 0.23", "O 83 (In3) 3.27 5.03 6.20 5.70 6.53 0.17", "O 76 (In3) 3.27 6.41 6.24 5.80 6.55 0.13", "O 155 (In3) 3.49 5.78 4.89 4.50 5.22 0.45", "In 50 (6 O) 3.69 -157 -139 -137 -146 0.74", "O 179 (In4) 3.72 2.14 2.10 1.86 2.26 0.54", "In 47 (6 O) 3.83 -252 239 238 249 0.96", "In 36 (5 O) 3.90 231 235 231 245 0.20", "In 8 (5 O) 3.92 -189 -142 -141 -151 0.42", "In 34 (6 O) 3.93 136 169 167 177 0.67"]}, "run_times": ["r²SCAN ground state, with core levels and field gradients, in VASP, 2 runs (180 to 181 atoms): 550 to 663 s each on 16 vCPUs (AMD EPYC).", "LAK ground state, with core levels and field gradients, in VASP (181 atoms): 994 s on 16 vCPUs (AMD EPYC).", "HSE06 ground state, with core levels and field gradients, in VASP (181 atoms): 3,107 s on 16 vCPUs (AMD EPYC)."]}